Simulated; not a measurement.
{"formula": "InAl2Sb3", "space_group": "Cc", "property": "point defect", "of": {"defect": "Al on In's site"}, "method": {"name": "r²SCAN+rVV10 supercell at one k-point, searched from several starting structures in PBEsol, corrected for its size, and set against HSE06's band edges", "program": "VASP 6.6.1, with our DFT code for the band edges and the permittivity, and pydefect 0.10.1 for the correction", "known_error": "This sort of defect wasn't checked systematically, but donors' levels deeper than 0.1 eV were 0.4 eV from measured ones on average, and anion vacancies' 0.6 eV; formation energies were 0.5 eV off for Schottky and Frenkel pairs, nearly all in halides, and a like calculation of neutral oxygen vacancies was 0.8 eV off."}, "notes": ["Charges from +2 to −2 were calculated, in a supercell of 48 atoms whose images lie 11.7 Å apart. There, at one mean-value k-point, away from Γ, VASP relaxed 15 defect structures with PBEsol, and then, with r²SCAN+rVV10, the best at each charge that the defect held. A relaxation stops, often at its first step in the second functional, once it is predicted to gain under 4 meV more in the first or 8 meV in the second, and that gain is counted. One that runs out of steps may have up to 50 meV left. The size correction (after Kumagai and Oba) uses a static permittivity of 12.8 to 12.9 by axis.", "An electron that might trap itself beside it wasn't sought. Only the nearest neighbours are listed, so longer bonds may be left out.", "The remaining notes are on the crystal's structure and ground state.", "The gap in r²SCAN+rVV10 is typically 20 to 30% too narrow, by our tests.", "With spin–orbit coupling a gap in r²SCAN+rVV10 is usually too narrow, so it needn't be nearer the real one than the gap without."], "values": {"host_band_gap_eV": 1.62, "stable_charges": [0], "transition_levels": [], "formation_energy_with_fermi_level_at_valence_band_top_eV": {"0": 0.06}, "formation_energy_with_fermi_level_in_mid_gap_eV": 0.06, "growth_for_these_energies": {"favours_the_defect": "most", "chemical_potentials_from_elements_at_0_K_eV": {"Al": -0.47, "In": -0.41}, "in_equilibrium_with": ["solid AlSb from the Materials Project", "solid InAlSb₂ from Alexandria"]}}, "structure": {"cell": {"a": 7.675, "b": 13.308, "c": 7.675, "beta": 109.31}, "sites": [["In", "4a", 0, 0.0856, 0], ["Al", "4a", 0.0003, 0.253, 0.5006], ["Al", "4a", 0.0006, 0.4171, 1.0001], ["Sb", "4a", 0.1111, 0.4177, 0.3686], ["Sb", "4a", 0.1311, 0.2583, 0.8701], ["Sb", "4a", 0.1344, 0.0909, 0.3869]], "relaxed_in": "r²SCAN+rVV10", "starting_structure": "a calculated one from the Alexandria database"}, "ground_state": {"method": "r²SCAN+rVV10", "program": "our DFT code", "energy_above_hull_meV_per_atom": 1, "magnetic_order": "none"}, "notes_on_the_results": {"notes": ["Aligned by the mean electrostatic potential, HSE06's valence-band top lies 0.18 eV below r²SCAN+rVV10's, and its conduction-band bottom 0.12 eV above r²SCAN+rVV10's, whose gap is 1.32 eV with the supercell's settings. These values leave out spin–orbit coupling, which narrows the ground state's gap by 0.21 eV. Unless it is said below, a deep level stays put while those edges move, so its depth changes by that edge's shift.", "The defect is neutral at every Fermi level, with no level in the gap.", "At a charge of 0, it has 4 Sb at 2.69 Å, where In had 4 Sb at 2.81 Å.", "These energies put the crystal 1 meV per atom above its competing phases of other formulas, which is within the functional's error, so it is taken as level with them, which narrows the chemical potentials' range or fixes them."]}, "run_times": {"this_property": ["Our DFT code, r²SCAN single point, 2 runs (12 atoms): 11 s (3×3×3 k-mesh) and 29 s (5×5×5 k-mesh) on 4 vCPUs (AMD EPYC).", "Our DFT code, r²SCAN single point with band energies (12 atoms, 3×3×3 k-mesh, bands at 72 k-points): 20 s on 16 vCPUs (AMD EPYC).", "Our DFT code, r²SCAN single point with band energies, 3 runs (12 atoms): from 13 s (3×3×3 k-mesh, bands at 8 k-points) to 20 s (4×4×4 k-mesh, bands at 4 k-points) on 4 vCPUs (AMD EPYC), summing to 53 s.", "Our DFT code, HSE06 single point with band energies (12 atoms, 36 k-points, bands at 2 k-points): 2.5 min on 16 vCPUs (AMD EPYC).", "Our DFT code, r²SCAN DFPT Γ-point phonons, permittivity and Born charges with their ground state (12 atoms, 4×4×4 k-mesh, 6×6×6 k-mesh for the density and further k-points of its own for the field's response): 7.3 min on 16 vCPUs (AMD EPYC).", "pydefect, finite-size charge corrections, 12 runs: 2 s each on 4 vCPUs (AMD EPYC), summing to 24 s.", "Its runs, timed or not, include those on the perfect crystal, and any on an element, but not those behind its hull of competing phases."]}}